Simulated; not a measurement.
{"formula": "C14H14Br2N6O", "space_group": "P-1", "property": "effective masses", "method": {"name": "r²SCAN+rVV10 without spin–orbit coupling or phonons, as the bare bands' conductivity masses, averaged over each edge's carriers at 300 K", "program": "The DFT code and BoltzTraP2 26.3.1"}, "notes": ["A carrier's mass is the harmonic mean over directions.", "The distance to the next band is the least at one k-point, among the states within 0.1 eV of the edge.", "A density-of-states mass gives the effective density of states at 300 K, and can lie under the conductivity mass where a band isn't parabolic.", "Values are capped at 50 mₑ. A heavier mass is only rough, and the interpolation's noise can make it far too light.", "Coordinates of k are in the reciprocal axes of the conventional cell.", "The remaining notes are on the crystal's structure and ground state.", "In a crystal of molecules, the gap in r²SCAN+rVV10 was typically 35 to 45% narrower than by G₀W₀ in our tests."], "values": {"electron_mass_mₑ": 16, "electron_masses_by_direction_mₑ": {"at 4° from b": 8.1, "at 11° from the normal to the bc plane": 17, "normal to the ab plane": "over 50"}, "electron_density_of_states_mass_mₑ": 7.5, "effective_density_of_conduction_states_at_300_K_per_cm3": 5.2e+20, "conduction_bottom_at": "zone-boundary point k = (0, 0.5, 0)", "distance_to_the_next_conduction_band_eV": 0.02, "hole_mass_mₑ": 12, "hole_masses_by_direction_mₑ": {"at 15° from c": 9.1, "at 23° from the normal to the ac plane": 9.5, "at 3° from the normal to the bc plane": 39}, "hole_density_of_states_mass_mₑ": 9.0, "effective_density_of_valence_states_at_300_K_per_cm3": 6.8e+20, "valence_top_at": "near k = (−0.22, 0.47, 0.04)", "distance_to_the_next_valence_band_eV": 0.0}, "structure": {"cell": {"a": 6.962, "b": 7.538, "c": 16.258, "alpha": 99.14, "beta": 96.64, "gamma": 107.57}, "sites": [["C", "2i", 0.0109, 0.3708, 0.3327], ["C", "2i", 0.0124, 0.765, 0.6179], ["C", "2i", 0.0263, 0.412, 0.8322], ["C", "2i", 0.09, 0.6925, 0.7509], ["C", "2i", 0.1149, 0.6118, 0.8232], ["C", "2i", 0.1312, 0.9559, 0.6508], ["C", "2i", 0.2273, 0.2076, 0.0454], ["C", "2i", 0.205, 0.8876, 0.7782], ["C", "2i", 0.3207, 0.1071, 0.2385], ["C", "2i", 0.3408, 0.3283, 0.1283], ["C", "2i", 0.3711, 0.2749, 0.2075], ["C", "2i", 0.391, 0.1268, 0.3235], ["C", "2i", 0.4876, 0.4463, 0.2648], ["C", "2i", 0.4926, 0.6954, 0.625], ["H", "2i", 0.0706, 0.3155, 0.7864], ["H", "2i", 0.0631, 0.1842, 0.0406], ["H", "2i", 0.1021, 0.518, 0.3582], ["H", "2i", 0.1405, 0.6322, 0.179], ["H", "2i", 0.0776, 0.3968, 0.8958], ["H", "2i", 0.1478, 0.059, 0.6103], ["H", "2i", 0.2353, 0.9703, 0.198], ["H", "2i", 0.2496, 0.0691, 0.0376], ["H", "2i", 0.2807, 0.2753, -0.006], ["H", "2i", 0.3234, 0.7649, -0.0017], ["H", "2i", 0.4085, 0.0289, 0.8964], ["H", "2i", 0.3956, 0.2719, 0.7607], ["H", "2i", 0.3846, 0.684, 0.078], ["H", "2i", 0.4383, 0.6864, 0.5586], ["O", "2i", 0.3694, 0.7985, 0.06], ["N", "2i", 0.2277, 0.0193, 0.7306], ["N", "2i", 0.2344, 0.7466, 0.8869], ["N", "2i", 0.2866, 0.9144, 0.8606], ["N", "2i", 0.4317, 0.5138, 0.1375], ["N", "2i", 0.443, 0.5347, 0.6532], ["N", "2i", 0.4819, 0.4142, 0.7799], ["Br", "2i", 0.125, 0.3046, 0.4957], ["Br", "2i", 0.3347, 0.9131, 0.3757]], "relaxed_in": "r²SCAN+rVV10", "starting_structure": "a measured one from the Crystallography Open Database"}, "ground_state": {"method": "r²SCAN+rVV10", "program": "dft", "energy_above_hull_meV_per_atom": 280, "magnetic_order": "none"}, "notes_on_the_results": {"notes": ["Electrons, whose edge lies at the zone-boundary point k = (0, 0.5, 0): 8.12 mₑ at 4° from b, 17.4 at 11° from the normal to the bc plane and 230 normal to the ab plane, with a harmonic mean of 16.2. Their density-of-states mass, with all bands and valleys, is 7.52 mₑ. At the edge's own wavevector, the next band lies 0.09 eV higher. Among the states within 0.1 eV of the edge, that vertical distance falls to about 0.02 eV.", "The valence band comes within 0.02 eV of its top at the zone-boundary point k = (0, 0.5, 0) too."], "on_the_method": {"known_error": "We have no test on crystals of molecules or on bands as narrow as its electrons' and holes', whose masses depend strongly on the functional, and whose real carriers often hop as small polarons."}}, "run_times": {"this_property": ["r²SCAN+rVV10 single point with band energies, 5 runs (74 atoms, 18 k-points): from 16 s (bands at 1 k-point) to 2.3 min (bands at 320 k-points) on 16 vCPUs (Intel Xeon), summing to 6.2 min.", "BoltzTraP2, band interpolation and Boltzmann transport (74 atoms, 8 bands, 205 irreducible k-points): 2 s on 4 vCPUs (AMD EPYC).", "Together these used 1.7 vCPU-hours."]}}